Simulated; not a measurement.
{"formula": "VO(S2O7)(SO4)", "space_group": "P-1", "property": "effective masses", "method": {"name": "r²SCAN+rVV10 without spin–orbit coupling or phonons, as the bare bands' conductivity masses, averaged over each edge's carriers at 300 K", "program": "The DFT code and BoltzTraP2 26.3.1"}, "notes": ["A carrier's mass is the harmonic mean over directions.", "The distance to the next band is the least at one k-point, among the states within 0.1 eV of the edge.", "A density-of-states mass is that of one band with both spins which would hold as many carriers.", "The moments are held in their order, which a real crystal may have lost at 300 K. Another order, even of nearly the same energy, can halve or double a heavy mass.", "Values are capped at 50 mₑ. A heavier mass is only rough, and the interpolation's noise can make it far too light.", "Coordinates of k are in the reciprocal axes of the conventional cell.", "The remaining notes are on the crystal's structure and ground state.", "By the formula's charges, its anions' p bands have holes, which r²SCAN+rVV10 tends to spread too far. A real crystal would probably trap those, on single anions or between two, and so have a wider gap.", "r²SCAN+rVV10 can choose the wrong magnetic order, or give one to a crystal that really has none."], "caution": "Some of these results are doubtful; see the notes after them.", "values": {"electron_mass_mₑ": 28, "electron_masses_by_direction_mₑ": {"at 10° from [1−10]": 13, "at 20° from a": 41, "at 4° from the normal to the ab plane": "over 50"}, "electron_density_of_states_mass_mₑ": 10, "effective_density_of_conduction_states_at_300_K_per_cm3": 8.5e+20, "conduction_bottom_at": "near k = (0.03, −0.07, 0.44)", "distance_to_the_next_conduction_band_of_its_spin_eV": 0.0, "distance_to_the_conduction_bottom_of_the_other_spin_eV": 1.51, "hole_mass_mₑ": 6.2, "hole_masses_by_direction_mₑ": {"at 3° from [1−10]": 2.3, "at 27° from a": 25, "at 5° from the normal to the ab plane": "over 50"}, "hole_density_of_states_mass_mₑ": 6.7, "effective_density_of_valence_states_at_300_K_per_cm3": 4.4e+20, "valence_top_at": "near k = (0.19, 0.13, 0.37)", "distance_to_the_next_valence_band_of_its_spin_eV": 0.14, "distance_to_the_valence_top_of_the_other_spin_eV": 0.29}, "structure": {"cell": {"a": 5.075, "b": 8.559, "c": 9.418, "alpha": 83.07, "beta": 82.68, "gamma": 87.74}, "sites": [["V", "2i", 0.2384, 0.2739, 0.194], ["S", "2i", 0.1492, 0.2106, 0.7387], ["S", "2i", 0.2258, 0.6936, 0.0361], ["S", "2i", 0.305, 0.7132, 0.6111], ["O", "2i", 0.1091, 0.2058, 0.5924], ["O", "2i", -0.017, 0.244, 0.051], ["O", "2i", 0.0465, 0.6439, 0.6956], ["O", "2i", 0.1687, 0.7737, 0.1797], ["O", "2i", 0.2308, 0.5258, 0.0691], ["O", "2i", 0.2345, 0.1002, 0.2612], ["O", "2i", 0.2779, 0.3447, 0.7747], ["O", "2i", 0.2962, 0.8817, 0.5995], ["O", "2i", 0.2525, 0.0645, 0.8092], ["O", "2i", 0.362, 0.6386, 0.483], ["O", "2i", 0.4839, 0.7595, 0.9755], ["O", "2i", 0.4948, 0.3526, 0.2824]], "relaxed_in": "r²SCAN+rVV10", "starting_structure": "a calculated one from the Alexandria database"}, "ground_state": {"method": "r²SCAN+rVV10", "program": "dft", "energy_above_hull_meV_per_atom": 50, "magnetic_order": "ferromagnetic", "kind_of_order_is_decided_in_this_method": false}, "notes_on_the_results": {"notes": ["Electrons, whose edge lies at a point near k = (0.03, −0.07, 0.44): 13.2 mₑ at 10° from [1−10], 40.8 at 20° from a and 120 at 4° from the normal to the ab plane, with a harmonic mean of 27.7. Their density-of-states mass, that of one band with both spins which would hold as many carriers as all their valleys do, is 10.4 mₑ. At the edge's own wavevector, the next band of its spin lies 0.08 eV higher. Among the states within 0.1 eV of the edge, that vertical distance falls to zero. The other spin's edge lies about 1.51 eV higher.", "Holes, whose edge lies at a point near k = (0.19, 0.13, 0.37): 2.27 mₑ at 3° from [1−10], 25.4 at 27° from a and 200 at 5° from the normal to the ab plane, with a harmonic mean of 6.20. Their density-of-states mass, that of one band with both spins which would hold as many carriers as all their valleys do, is 6.71 mₑ. At the edge's own wavevector, the next band of its spin lies 0.29 eV lower. Among the states within 0.1 eV of the edge, that vertical distance falls to about 0.14 eV. The other spin's edge lies about 0.29 eV lower.", "The gap of these bands, 0.23 eV, is well under HSE06's, 0.82, so their edges may be other states than the real ones, or have other shapes.", "The remaining notes are on the crystal's structure and ground state.", "The crystal's relaxation moved far from the starting structure.", "The magnetic order is undecided, since the lowest states are too close to rank with confidence.", "The gap depends on the order: in r²SCAN+rVV10 and on the same k-points, another state, with opposed spins and no net moment, has a gap that is 0.06 eV wider."], "on_the_method": {"known_error": "We have no test on magnets or on bands as narrow as its electrons' and holes', whose masses depend strongly on the functional, and whose real carriers often hop as small polarons."}}, "run_times": {"this_property": ["r²SCAN+rVV10 single point with band energies, 6 runs (32 atoms, 120 k-points, spin-polarised): from 39 s (bands at 2 k-points) to 2.8 min (bands at 320 k-points) on 16 vCPUs (AMD EPYC), summing to 9.0 min.", "BoltzTraP2, band interpolation and Boltzmann transport (32 atoms, 8 bands, 496 irreducible k-points): 5 s on 4 vCPUs (AMD EPYC).", "Together these used 2.4 vCPU-hours."]}}